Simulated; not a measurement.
{"formula": "SrCaYRuO6", "space_group": "Pc", "property": "altermagnetism and spin splitting", "method": {"name": "r²SCAN", "program": "dft", "known_error": "Its classing of a given order agreed with a second analysis for all 137 antiferromagnets in our tests, so it is as sure as the calculated order and structure."}, "notes": ["These values belong to the calculated collinear order, which may well not be the real one, and another order would have others.", "The remaining notes are on the crystal's structure and ground state.", "r²SCAN can choose the wrong magnetic order, or give one to a crystal that really has none."], "caution": "The crystal's structure or ground state is in some doubt; see the notes after the results.", "values": {"is_altermagnet": false, "largest_spin_moment_within_a_sphere_μB": 1.6, "best_other_order_less_best_altermagnet_meV_per_magnetic_atom": -0.3}, "structure": {"cell": {"a": 5.656, "b": 5.798, "c": 9.804, "beta": 124.66}, "sites": [["Sr", "2a", 0, 0.21, 0], ["Ca", "2a", 0.4732, 0.3051, 0.5002], ["Y", "2a", 0.7402, 0.2457, 0.2508], ["Ru", "2a", 0.2392, 0.251, 0.7491], ["O", "2a", 0.014, 0.4519, 0.7938], ["O", "2a", 0.1139, 0.031, 0.3035], ["O", "2a", 0.3864, 0.4794, 0.1994], ["O", "2a", 0.4707, 0.0652, 0.6989], ["O", "2a", 0.5531, 0.2866, 0.9822], ["O", "2a", 0.9033, 0.2246, 0.5179]], "relaxed_in": "r²SCAN", "starting_structure": "a calculated one from the Materials Project"}, "ground_state": {"method": "r²SCAN", "program": "dft", "energy_above_hull_meV_per_atom": 17, "magnetic_order": "antiferromagnetic"}, "notes_on_the_results": {"notes": ["In the calculated order, spins are opposed in all of the Ru–Ru pairs at 5.66 Å and in half at 5.70 Å. The real crystal's pattern can be another.", "It isn't an altermagnet, since a translation takes one spin's atoms to the other's, which makes the two spins' bands the same at every k-point. Of the orders that were searched, the best altermagnet lies within 0.5 meV per Ru of it, which is too close to rank. The two oppose about the same shares of the near pairs of spins, so a list of orders by those shares may show them as one.", "The remaining notes are on the crystal's structure and ground state.", "In rougher runs, whose k-points may differ, another magnetic order has nearly the lowest one's energy, and a gap in r²SCAN that is about 0.3 eV narrower.", "Without a U, the gap in r²SCAN of a compound with moments on an open d shell can be several times too narrow.", "The ground state leaves out spin–orbit coupling, which is strong on Ru, and can change or remove the moments, and with them the order and any gap."]}}